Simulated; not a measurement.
{"material": "amorphous B₅₄Si₄₆ oxide", "nominal_atomic_percent": {"B": 19.78, "O": 63.37, "Si": 16.85}, "how_its_cells_were_made": "The learned potential PET-MAD-S 1.6 cooled 6 melts of about 101 atoms (starting temperature 3800 to 4500 K) at 100 to 120 K/ps, with its pressure corrected to DFT's, to 45% of their starting temperature, and then to 300 K in a few ps. VASP, in r²SCAN+rVV10 without spin, then relaxed each glass's atoms and volume at 0 K. Springs kept the hot anions from pairing. So fast a quench leaves more disorder than a real glass has, and the composition may really crystallise or unmix.", "caution": "Some of these results are doubtful; see the notes after them.", "cells": 6, "density": {"method": "The volume that VASP's r²SCAN+rVV10 gave after the learned potential's quench.", "known_error": "It was 4% from the measured density (root mean square) in 45 oxide glasses and dense films.", "g_per_cm3": 1.97}, "thermal_conductivity": {"method": "Calculated by the harmonic theory of Allen and Feldman, in r²SCAN+rVV10 without spin, by our plane-wave PAW DFT code. That relaxed each cell's atoms again at its volume, to 0.003 eV/Å, and found its force constants by perturbation theory, at 500 eV and Γ. They were interpolated to 4×4×4 wavevectors, with the long-ranged forces of the Born charges. A mode's diffusivity sums its couplings to the others by the heat flux, and we gave that sum's delta function a Gaussian's standard deviation of 1.8 meV, which is four spacings of the lower half of the modes. The modes have Bose–Einstein statistics, and the structure is frozen at every temperature. Anharmonicity, the long free paths of sound waves, any electrons' heat and a film's interfaces are left out.", "known_error": "It usually reads low, and it failed its check on films. For about 55 bulk oxide glasses at room temperature, it gave a median 0.8 of the measured value, and 0.65 to 1.1 for eight in ten. About a quarter of those were measured as diffusivities, which we multiplied by our own heat capacities. For 19 oxide and nitride films the median was 0.8 too, but that range was 0.5 to 1.6, and it predicted the changes between one laboratory's films no better than assuming none. In–Zn and In–Ga–Zn oxides read 0.45 to 0.75, and no oxide of Hf or Zr could be checked. Other temperatures are nearly unchecked, and the cold values can be much lower still, as Si₃N₄'s was at 100 K.", "numerical_tests": "In tests on three to fourteen oxide cells each, other k-points, a higher cutoff or HSE06 moved the value at 300 K by under 2%. Twice the atoms moved Al₂O₃'s by 2%, and SiO₂'s by −1 ± 8%. VASP's force constants, with our own sum, agreed within 3% in two cells.", "cautions": ["Some of these results are doubtful; see the notes after them."], "at_300_k_w_per_m_k": 0.663, "its_standard_error_over_the_cells": 0.02, "by_cell_at_300_k_w_per_m_k": {"1": 0.615, "2": 0.663, "3": 0.616, "4": 0.725, "5": 0.681, "6": 0.678}, "thermal_diffusivity_at_300_k_mm2_per_s": 0.421, "by_temperature_w_per_m_k": {"100 K": 0.337, "150 K": 0.454, "200 K": 0.542, "250 K": 0.609, "300 K": 0.663, "400 K": 0.743, "500 K": 0.799, "600 K": 0.839}, "notes_on_the_results": {"cautions": ["In cells 5 and 6, some interpolated modes away from Γ are imaginary, and are left out."]}}, "minimum_thermal_conductivity": {"method": "Cahill and Pohl's formula, for comparison, with the speeds of sound from Voigt's averages of VASP's r²SCAN+rVV10 elastic constants. For those a learned potential proposed how the ions follow a strain.", "known_error": "For about 75 oxides and nitrides, the value at 300 K was a median 1.0 times the measured one, and 0.7 to 1.6 for eight in ten. Such cells' Young's moduli average about a fifth under the measured ones, so the speeds are probably a tenth low.", "longitudinal_and_transverse_speeds_km_per_s": [4.48, 2.61], "at_300_k_w_per_m_k": 0.84, "at_high_temperature_w_per_m_k": 0.91}, "thermodynamics": {"method": "Our harmonic sums over the same r²SCAN+rVV10 modes of our DFT code, at constant volume.", "known_error": "They weren't checked against measurements. They leave out anharmonicity, expansion, the glass transition and the configurational entropy.", "heat_capacity_j_per_g_k": {"100 K": 0.306, "150 K": 0.454, "200 K": 0.584, "250 K": 0.699, "300 K": 0.8, "400 K": 0.962, "500 K": 1.08, "600 K": 1.17}, "vibrational_entropy_at_300_k_j_per_k_and_mole_of_atoms": 14.0, "zero_point_energy_mev_per_atom": 118.0}, "vibrations": {"method": "Our sums over the same harmonic r²SCAN+rVV10 modes and Allen–Feldman diffusivities of our DFT code, with the cells pooled. A participation ratio is 1 where all atoms share a mode's energy equally.", "known_error": "They weren't checked against measurements. In four cells of various glasses, VASP's wavenumbers agreed within about 5 cm⁻¹ (root mean square). So small a cell describes the lowest band poorly, and overstates a localised mode's participation ratio.", "columns": ["per cent of the modes", "their mean diffusivity in mm²/s", "per cent of the conductivity at 300 K", "their mean participation ratio at Γ", "per cent of the infrared intensity at Γ, by the Born charges of every cell"], "by_wavenumber_per_cm": {"0 to 100": [8.3, 0.679, 24.3, 0.43, 0.0], "100 to 200": [10.4, 0.522, 22.7, 0.4, 0.1], "200 to 300": [9.0, 0.478, 16.7, 0.39, 0.3], "300 to 400": [9.7, 0.416, 14.0, 0.42, 1.8], "400 to 500": [9.2, 0.311, 8.6, 0.41, 4.6], "500 to 600": [6.0, 0.23, 3.5, 0.36, 2.6], "600 to 700": [8.4, 0.223, 3.8, 0.24, 3.6], "700 to 800": [5.8, 0.304, 2.9, 0.3, 2.3], "800 to 900": [4.6, 0.178, 1.0, 0.24, 3.7], "900 to 1000": [4.7, 0.12, 0.6, 0.2, 6.0], "1000 to 1100": [4.6, 0.125, 0.4, 0.14, 13.3], "1100 to 1200": [5.5, 0.168, 0.5, 0.15, 15.0], "1200 to 1300": [2.6, 0.1, 0.1, 0.1, 10.9], "1300 to 1400": [6.0, 0.267, 0.4, 0.17, 24.2], "1400 to 1500": [4.4, 0.377, 0.3, 0.17, 10.0], "1500 to 1600": [0.7, 0.19, 0.0, 0.1, 1.2], "2000 to 2100": [0.1, 0.008, 0.0, 0.02, 0.3]}}, "dielectric_response": {"method": "Perturbation theory in r²SCAN+rVV10 by our DFT code, on a shifted 2×2×2 mesh, with the ions' part from the harmonic modes at Γ. One soft mode can dominate that part in a cell, so these are medians over every cell.", "known_error": "These weren't themselves checked against measurements. In 356 oxide cells both constants were a median 2% above those of a method in VASP, whose static constant erred by about 25% against measured oxides. That one was 1.6 to 1.8 times too high for five of nine films with much La or Zr, and only 0.4 to 0.6 of the four highest measured constants, those of Nb₂O₅, SrTa₂O₆, LaLuO₃ and a bismuth borate.", "electronic_dielectric_constant": 2.1, "static_dielectric_constant": 3.46, "mean_born_charges_e": {"B": 2.19, "O": -1.54, "Si": 3.23}}, "notes_on_the_results": {"caution": ["In these cells, as last relaxed in r²SCAN+rVV10 by our DFT code, boron has only two neighbours within 2 Å at 2 of 120 sites. The learned potential's fast quench often leaves such atoms, which a real glass needn't have. In r²SCAN+rVV10, cells with them typically have a harmonic mode at 1,800 to 2,100 cm⁻¹, which cells without them lack."]}, "run_times": ["r²SCAN+rVV10 relaxation, perturbation theory with a field and Allen–Feldman sums in our DFT code, 6 runs (101 atoms): 397 to 736 s each on 16 vCPUs (AMD EPYC)."]}